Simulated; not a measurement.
{"formula": "Rh2Ge3Se3", "space_group": "R-3", "property": "surface energy and band edges", "of": {"face": "(1 0 -1 1)", "terminations": ["Ge2Se2, with GeSe2 at 1.26 Å beneath it as cut", "GeSe2, with Ge at 0.16 Å beneath it as cut"]}, "method": {"name": "r²SCAN on a slab", "program": "dft"}, "notes": ["The slab's two sides differ, so its energy and stress are their means, and any pair of numbers is in the order of the terminations.", "The slab is bare and stoichiometric. A learned potential (PET-OMat) chose its cut."], "caution": "Some of these results are doubtful; see the notes after them.", "structure": {"cell": {"a": 12.125, "c": 14.93}, "sites": [["Rh", "6c", 0, 0, 0.2469], ["Rh", "18f", 0.0011, 0.4973, 0.2491], ["Ge", "18f", 0.0106, 0.174, 0.8391], ["Ge", "18f", 0.0587, 0.6036, 0.106], ["Se", "18f", 0.0242, 0.1866, 0.3338], ["Se", "18f", 0.0509, 0.597, 0.5966]], "relaxed_in": "r²SCAN", "starting_structure": "a calculated one from the Materials Project", "slab": {"atoms": 96, "thickness_A": 25.8, "surface_cell": {"a": 8.59, "b": 8.59, "gamma": 90.2}}}, "values": {"mean_surface_energy_J_per_m2": null, "ionisation_energy_eV": null, "electron_affinity_eV": null}, "ground_state": {"method": "r²SCAN", "program": "dft", "energy_above_hull_meV_per_atom": 0, "magnetic_order": "none"}, "notes_on_the_results": {"notes": ["As cut, the slab has an electric field inside, from a polar cut or from charge that passes between its sides, and it wasn't relaxed. Another termination of this face needn't have one. Such a field tilts a slab's levels, and makes its energy depend on its thickness. So its figures are unreliable, and none is given as a value.", "The cut breaks 5.4 Ge–Se (2.52 to 2.69 Å), 2.7 Rh–Ge (2.40 to 2.41 Å) and 2.7 Rh–Se (2.50 to 2.55 Å) bonds per nm², for the two new faces together.", "The remaining notes are on the crystal's structure and ground state.", "At its size, the gap in r²SCAN is typically 20 to 40% too narrow, by our tests, and can be under half the real one."], "on_the_method": {"known_error": "None applies, since it gives no value."}}, "run_times": {"this_property": ["The learned potential PET-OMat, first guess at the structure, which DFT may not use (32 atoms): 7 s on 4 vCPUs (AMD EPYC).", "The learned potential PET-OMat, screening and relaxations of candidate slabs, 3 runs (at most 128 atoms): from 2.3 min (1 face) to 10 min (14 faces) on 16 vCPUs, summing to 16 min.", "r²SCAN single point, 37 runs: from 35 s (64 atoms, 4 k-points, cell with vacuum) to 17 min (96 atoms, 35 k-points, cell with vacuum) on 16 vCPUs (Intel Xeon), summing to 3.4 h.", "r²SCAN single point, 2 runs (32 atoms): 42 s (4×4×4 k-mesh) and 7.7 min (392 k-points) on 4 vCPUs (Intel Xeon).", "r²SCAN relaxation in a fixed cell, 18 runs (cell with vacuum): from 1.8 min (64 atoms, 6 k-points, 9 steps) to 14 min (96 atoms, 15 k-points, 6 steps) on 16 vCPUs, summing to 97 min.", "HSE06 single point with band energies (32 atoms, 32 k-points, bands at 1 k-point): 96 s on 32 vCPUs (Intel Xeon).", "HSE06 single point (32 atoms, 32 k-points): 3.3 min on 32 vCPUs (AMD EPYC).", "r²SCAN single point with band energies, 5 runs: from 14 s (32 atoms, 32 k-points, bands at 1 k-point) to 12 min (96 atoms, 12 k-points, bands at 17 k-points, cell with vacuum) on 16 vCPUs (Intel Xeon), summing to 35 min.", "HSE06 single point, 7 runs (64 atoms, cell with vacuum): from 6.0 min (4 k-points) to 24 min (9 k-points) on 16 vCPUs (Intel Xeon), summing to 98 min.", "Together these used 124 vCPU-hours.", "These runs were for 9 cuts of its faces together."]}}